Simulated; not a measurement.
{"formula": "MgCd2S3", "space_group": "Imm2", "property": "point defect", "of": {"defect": "interstitial S"}, "method": {"name": "r²SCAN supercell at one k-point, searched from several starting structures in PBEsol, corrected for its size, and set against HSE06's band edges", "program": "VASP 6.6.1, with our DFT code for the band edges and the permittivity, and pydefect 0.10.1 for the correction", "known_error": "This sort of defect wasn't checked systematically, but donors' levels deeper than 0.1 eV were 0.4 eV from measured ones on average, and anion vacancies' 0.6 eV; formation energies were 0.5 eV off for Schottky and Frenkel pairs, nearly all in halides, and a like calculation of neutral oxygen vacancies was 0.8 eV off."}, "notes": ["Charges from +4 to −2 were calculated, in a supercell of 48 atoms whose images lie 10.1 Å apart. There, at one mean-value k-point, away from Γ, VASP relaxed 25 defect structures with PBEsol, and then, with r²SCAN, the best at each charge that the defect held. A relaxation stops, often at its first step in the second functional, once it is predicted to gain under 4 meV more in the first or 8 meV in the second, and that gain is counted. One that runs out of steps may have up to 50 meV left. The size correction (after Kumagai and Oba) uses a static permittivity of 7.9 to 8.0 by axis.", "The remaining notes are on the crystal's structure and ground state.", "The gap in r²SCAN is typically 20 to 30% too narrow, by our tests."], "caution": "Some of these results are doubtful; see the notes after them.", "values": {"host_band_gap_eV": 2.78, "stable_charges": [1, 0], "transition_levels": [{"charges": "+1/0", "above_valence_band_eV": 0.66, "below_conduction_band_eV": 2.12}], "formation_energy_with_fermi_level_at_valence_band_top_eV": {"+3": 1.17, "+2": 0.98, "+1": 0.87, "0": 1.53, "-1": 4.79, "-2": 7.46}, "formation_energy_with_fermi_level_in_mid_gap_eV": 1.53, "growth_for_these_energies": {"favours_the_defect": "most", "chemical_potentials_from_elements_at_0_K_eV": {"S": 0.0}, "in_equilibrium_with": ["the phases into which the crystal would decompose, in its place", "elemental S"]}, "opposite_growth": {"chemical_potentials_from_elements_at_0_K_eV": {"S": -1.62}, "in_equilibrium_with": ["the phases into which the crystal would decompose, in its place", "elemental Cd", "solid CdS from the Materials Project"], "adds_to_formation_energy_eV": 1.62}, "unpaired_electrons": {"+1": 1, "0": 0}, "capture_of_a_carrier": {"charge_before": 1, "captures": "electron", "zero_phonon_line_eV": 2.12, "relaxation_energy_eV": 0.59, "mean_phonon_energy_meV": 30, "huang_rhys_factor": 19.7, "classical_barrier_to_nonradiative_capture_eV": 0.99, "emission_peak_if_radiative_eV": 1.53, "emission_width_at_300_K_eV": 0.43}}, "structure": {"cell": {"a": 4.107, "b": 12.308, "c": 5.796}, "sites": [["Mg", "2a", 0, 0, 0], ["Cd", "4d", 0, 0.3347, 0.0031], ["S", "2b", 0, 0.5, 0.2676], ["S", "4d", 0, 0.162, 0.2444]], "relaxed_in": "r²SCAN", "starting_structure": "a calculated one from the Alexandria database"}, "ground_state": {"method": "r²SCAN", "program": "our DFT code", "energy_above_hull_meV_per_atom": 12, "magnetic_order": "none"}, "notes_on_the_results": {"notes": ["Aligned by the mean electrostatic potential, HSE06's valence-band top lies 0.40 eV below r²SCAN's, and its conduction-band bottom 0.14 eV above r²SCAN's, whose gap is 2.24 eV with the supercell's settings. Unless it is said below, a deep level stays put while those edges move, so its depth changes by that edge's shift.", "No negative state was found to be stable in the gap (though the crossing (0/−2) lies only 0.19 eV inside the conduction band).", "At a charge of 0, it has 1 S at 2.11 Å and 2 Mg at 2.36 to 2.52 Å, and one S atom has moved 1.0 Å away from it. At a charge of +1, with one unpaired electron and 72% of the atoms' spin on two S, it has 1 S at 2.01 Å and 1 Mg at 2.45 Å, and one S atom has moved 1.0 Å away from it.", "At a charge of +2 it or the atoms near it can rearrange, but the best such structure that was found misses being stable by 0.12 eV where it comes nearest: it has 2 S at 2.12 Å.", "These energies put the crystal 12 meV per atom above its competing phases of other formulas, which is within the functional's error, so it is taken as level with them, which narrows the chemical potentials' range or fixes them.", "At a charge of +1 the defect can capture an electron from the conduction-band bottom, which frees 2.12 eV. The atoms then move, by 4.5 amu^½ Å in mass-weighted distance, and give 0.59 eV to phonons, so the emission peaks at 1.53 eV. Of that relaxation, 0.14 eV is the correction for the cell's size, mostly for the ions' polarisation beyond it. The motion and its forces are only those within the cell. By the forces that set off that motion, the phonons' mean energy is 30 meV, and so the Huang–Rhys factor is 20. That makes the band 0.31 eV wide at half its height in the cold, and 0.43 eV at 300 K. The two states' parabolas cross 0.99 eV up, which is the classical barrier to capture without light. Any error in HSE06's gap passes into these energies. Stiff modes rule the phonons' mean energy, so the Huang–Rhys factor is a lower bound. In our tests in GaN, this method's emission peaks were 0.15 to 0.9 eV too low.", "With the Fermi level at the valence-band top, the formation energy is 1.88 eV at a charge of +4. By these runs that charge is never stable, and in a larger cell the defect may not keep it.", "The size correction reaches 2.3 eV, so the energy at a charge of +3 is less sure. Each charge's spin was chosen at a k-point that splits degenerate levels, and in PBEsol unless another came close there, so a higher one may be the true one. Only its likeliest places were calculated, so a lower one may have been missed. Only the nearest neighbours are listed, so longer bonds may be left out. HSE06 often makes so wide a gap too narrow, by a few tenths of an eV or, in the widest, by over 2 eV, so levels may lie further from one edge or both than is given, and one just inside the true gap may be missed. The edges' error also passes into the formation energies of charged states, and of those with a shallow or localised carrier.", "Another form of this crystal is 5 meV per atom lower, so this one may be unstable to a distortion that this supercell can't hold."]}, "run_times": {"this_property": ["Our DFT code, r²SCAN single point (6 atoms, 64 k-points): 7 s on 4 vCPUs (AMD EPYC).", "Our DFT code, HSE06 single point (6 atoms, 72 k-points): 27 s on 16 vCPUs (AMD EPYC).", "Our DFT code, r²SCAN single point with band energies (6 atoms, 135 k-points, bands at 4 k-points): 7 s on 4 vCPUs (AMD EPYC).", "Our DFT code, r²SCAN DFPT Γ-point phonons, permittivity and Born charges with their ground state (6 atoms, 120 k-points, further k-points of its own for the field's response): 30 s on 16 vCPUs (AMD EPYC).", "pydefect, finite-size charge corrections, 28 runs: 2 to 3 s each on 4 vCPUs (AMD EPYC), summing to 62 s.", "Its runs, timed or not, include those on the perfect crystal, and any on an element, but not those behind its hull of competing phases."]}}